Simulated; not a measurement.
{"formula": "CaCrRuP2", "space_group": "I-4m2", "property": "magnetocrystalline anisotropy and orbital moments", "method": {"name": "r²SCAN with spin–orbit coupling, in the projected form, by second variation, summed by tetrahedra", "program": "dft", "known_error": "On 20 ferromagnetic metals in our tests, given their measured structures and orders, it had the measured easy direction for 16 and the anisotropy constant within a factor of two for 10, but another order can reverse its sign. r²SCAN has no unique form for spins that can tilt. On 60 random magnets with small cells, in the DFT code but with smearing, older PAW data and coarser k-meshes, the spin–orbit part in its multicollinear form, which we trust less, differed from the projected form's by a median of 21%, and had the other sign for 6. In the projected form, second variation came within 10% of self-consistent runs for 56 of the 58 of those that had both."}, "notes": ["The anisotropy field is 2K/M, the magnetic hardness is √(K/μ₀M²), and the bound on the energy product is for a coercivity as large as that field.", "The anisotropy is for 0 K, and includes the dipolar energy. We haven't tested the orbital moments against measurements.", "The remaining notes are on the crystal's structure and ground state.", "r²SCAN puts the magnetic metals Cr, Fe and Co too low in energy beside many of their compounds, so one that has been made can seem unstable, most of all where that element is among its competing phases.", "r²SCAN can give a metal moments that are too large, or that the real one lacks, and can choose the wrong order."], "structure": {"cell": {"a": 3.989, "c": 10.044}, "sites": [["Ca", "2a", 0, 0, 0], ["Cr", "2c", 0, 0.5, 0.25], ["Ru", "2d", 0, 0.5, 0.75], ["P", "4e", 0, 0, 0.3736]], "relaxed_in": "r²SCAN", "starting_structure": "a calculated one from the Alexandria database"}, "values": {"anisotropy_constant_MJ_per_m3": 1.31, "anisotropy_energy_meV_per_magnetic_atom": 0.65, "easy_axis": "c", "direction_is_clear_of_the_k_point_error": true, "anisotropy_field_T": 8.5, "magnetic_hardness_parameter": 3.32, "bound_on_the_energy_product_kJ_per_m3": 30, "spin_magnetisation_T": 0.39, "orbital_moments_μB": {"spins along c": {"Cr": 0.01, "Ru": 0.01}, "spins along a": {"Cr": 0.008, "Ru": -0.005}}}, "ground_state": {"method": "r²SCAN", "program": "dft", "energy_above_hull_meV_per_atom": 9, "magnetic_order": "ferromagnetic"}, "notes_on_the_results": {"notes": ["Spin–orbit coupling is added to the collinear state by second variation. In r²SCAN the spin moments within atomic spheres are Cr 2.48, P −0.07 μB.", "The easy axis is c. Spins at right angles to it, along a, cost 0.65 meV per magnetic atom more, so K = 1.31 MJ/m³.", "In meV per magnetic atom, the energy along a less that along c is made of +0.66 from spin–orbit coupling in second variation with smearing, +0.00 from removing the smearing and −0.01 from the dipolar fields between the atoms (without a sample's shape). Half the change in each element's spin–orbit energy is Ca +0.01, Cr +0.27, Ru +0.39, P −0.01. That splits what two elements cause together equally between them, and would add up to the first part if second order were exact.", "Orbital moments are means over a site's atoms, projected on orthogonalised (Löwdin) atomic orbitals, in second variation, and positive where parallel to the atom's spin.", "The dipolar part is summed over the spin density of the run without spin–orbit coupling. It leaves out each atom's field on itself, taking an atom to be all the points that lie nearest to it.", "In its projected form, r²SCAN sees the spin density only along the direction that is being tested, so a tilt of the spins away from that direction has no exchange field.", "The finest k-mesh has 4,096 points. The directions' energies are summed on it by tetrahedra, which have no smearing but converge more slowly with the k-mesh. The density, the spin and orbital moments and the elements' shares have a Gaussian smearing of 0.1 eV. The PAW data and the cutoff, of 528 eV, are the defaults of the DFT code."]}, "run_times": {"this_property": ["r²SCAN single point (5 atoms, 512 k-points, spin-polarised): 11 s on 4 vCPUs (Intel Xeon).", "NumPy and SciPy, dipolar sum over the spin density: 2 s on 4 vCPUs (Intel Xeon).", "r²SCAN single point with force-theorem magnetic anisotropy, continued from the converged state, 2 runs (5 atoms, 512 k-points, spin-polarised): 36 s and 1.8 min (4,096-point k-mesh for the non-self-consistent bands) on 4 vCPUs (Intel Xeon).", "Together these used 10 vCPU-minutes."]}}